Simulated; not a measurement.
{"formula": "BaVO3", "space_group": "Pm-3m", "property": "core-level shift in X-ray photoemission", "of": {"line": "Ba 3d", "reference": "barium, in space group 229"}, "method": {"name": "r²SCAN without a U or spin–orbit coupling, with a core electron lifted to the Fermi level on one atom in a supercell of 40 atoms, and the valence electrons relaxed (ΔSCF). Our own script subtracts the reference crystal's result", "program": "VASP 6.6.1", "known_error": "Our only tests on magnets were ten lines of Fe, Co, Ni, NiO, Co₃Sn₂S₂, CuBi₂O₄ and VN (to which r²SCAN gives moments), of which divalent Cu's lay 1.5 eV below the measured one, and the others from 0.7 below to 0.4 above, while in ionic oxides without moments most lines were about 1 eV too high."}, "notes": ["A positive shift is a higher binding energy than the reference's. The initial-state part is from the level's depth in the ground state, and the screening part is positive where the hole is screened less well than in the reference. Satellites, vibrations and surfaces are left out.", "The level's depth is from the crystal's own cell, and the screening part from two runs of the supercell with the same settings, with the hole and without. There the hole's atom is a species of its own, and the others may have softer PAW files.", "The reference was calculated at its measured structure.", "The remaining notes are on the crystal's structure and ground state.", "A real form can lie above another if it is made at high pressure or temperature. DFT can also misrank two forms, as r²SCAN puts rutile above anatase, and hcp Co above bcc.", "r²SCAN+U can choose the wrong magnetic order, or give one to a crystal that really has none.", "A U can give moments to a compound with one d electron that really has none, as it does the metal SrVO₃, and VO₂, whose ions really pair."], "caution": "Some of these results are doubtful; see the notes after them.", "structure": {"cell": {"a": 3.939}, "sites": [["Ba", "1a", 0, 0, 0], ["V", "1b", 0.5, 0.5, 0.5], ["O", "3c", 0, 0.5, 0.5]], "relaxed_in": "r²SCAN+U (U = 1 eV on V)", "starting_structure": "a calculated one from the Materials Project"}, "values": {"binding_energy_from_the_fermi_level_eV": 778.29, "binding_energy_shift_eV": -2.21, "initial_state_part_eV": -3.56, "screening_part_eV": 1.34, "counted_from": "the Fermi level", "reference_counted_from": "the Fermi level"}, "ground_state": {"method": "r²SCAN+U", "program": "our DFT code", "energy_above_hull_meV_per_atom": 95, "magnetic_order": "ferromagnetic"}, "notes_on_the_results": {"notes": ["The spins were started in the crystal's ferromagnetic order, but without its U. The reference, barium, is calculated with no moments allowed, so any shift includes what the moments themselves do.", "A magnetic oxide or halide that has no gap here may be a false metal, whose orbitals can rearrange throughout the supercell once the hole lowers the symmetry, and so make the hole too cheap. A cell of 20 atoms gives the same cost within 0.1 eV, which shows no sign of such a rearrangement. It doesn't tell whether the real crystal has a gap.", "The remaining notes are on the crystal's structure and ground state.", "Another structure of this formula, one from the Materials Project in space group C2, lies 29 meV per atom below the crystal.", "The lowest calculated mixture of competing phases rests on the fitted energy of V, with which that metal's compounds are usually off by 0.1 eV for each of its atoms, and seldom by over 0.3. Alloys and other metal-rich compounds of V are left out in r²SCAN+U, and one of them might lower the mixture.", "The V ions lie on a symmetry axis and, by a rough count from the net moment, may have their d level partly filled, and no run started from a Jahn–Teller distortion that alternates from ion to ion. So r²SCAN+U could have missed a gap that needs such a distortion, or an order of the orbitals or charges.", "The crystal comes out as a metal with its U, which suits insulators: a U favours moments, and an order of charges or orbitals that would open a gap can be missed."]}, "run_times": {"this_property": ["VASP, r²SCAN ground state with its core levels, 2 runs: 29 s (1 atom, 15×15×15 k-mesh) and 49 s (5 atoms, 1,458 k-points, spin-polarised) on 16 vCPUs.", "VASP, r²SCAN ΔSCF core-level binding energy from a ground state and a core-hole run, 3 runs: from 2.8 min (20 atoms, 5×5×5 k-mesh, spin-polarised) to 5.8 min (27 atoms, 3×3×3 k-mesh) on 16 vCPUs (AMD EPYC), summing to 14 min.", "Together these used 4.0 vCPU-hours.", "Its runs, timed or not, include those on its reference."]}}